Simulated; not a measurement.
{"formula": "Ru2MnSn", "space_group": "P4/mmm", "property": "relaxed structure and formation energy", "method": {"name": "r²SCAN", "program": "dft", "known_error": "On magnetic metals in our tests, it missed measured formation enthalpies by 0.08 eV per atom and volumes by 2% on average. Its competing phases and elements may have used any of our builds. Put on one zero, their energies agreed within 0.13 meV per atom in nine of ten, but about one magnetic run in fifty ended in another state."}, "notes": ["A learned potential took the relaxation's first steps, and DFT finished it. No distortion of lower symmetry was looked for, except any that an order of spins or orbitals brings, so the crystal may be unstable against one.", "The values with spin–orbit coupling rest on a further run, with no atom moved and the spins started along c. All the others leave it out.", "The hull is built from a list of measured and predicted phases of these elements, in the same method. Most of those were relaxed by a learned potential and then loosely by DFT, which in a few left the potential's cell as it was.", "In our tests the cohesive energies of 22 transition metals missed by 0.4 eV per atom on average, and a compound carries its elements' errors in proportion.", "The states at the Fermi level are averaged over about 0.1 eV.", "r²SCAN puts grey tin, the reference for Sn, about 0.1 eV per atom too far below white tin, the metal (against the real difference in Mehl et al., arXiv:2010.07168). So a metal's formation energy can be about 0.1 eV too high for each Sn atom, as our fit to measured intermetallics also finds, with a wide scatter. That changes its energy above the hull only where elemental Sn is a competing phase.", "r²SCAN can give a metal moments that are too large, or that the real one lacks, and can choose the wrong order."], "caution": "Some of these results are doubtful; see the notes after them.", "structure": {"cell": {"a": 4.364, "c": 3.148}, "sites": [["Ru", "2e", 0, 0.5, 0.5], ["Mn", "1a", 0, 0, 0], ["Sn", "1c", 0.5, 0.5, 0]], "relaxed_in": "r²SCAN", "before_relaxation": {"source": "a calculated one from the Open Quantum Materials Database", "space_group": "P4/mmm", "cell": {"a": 4.37, "c": 3.177}, "sites": [["Ru", "2e", 0, 0.5, 0.5], ["Mn", "1a", 0, 0, 0], ["Sn", "1c", 0.5, 0.5, 0]]}}, "values": {"formation_energy_eV_per_atom": -0.168, "energy_above_hull_meV_per_atom": 52, "cohesive_energy_eV_per_atom": 4.94, "band_gap_eV": 0.0, "states_at_fermi_level_per_eV_per_atom": 0.46, "unenhanced_sommerfeld_coefficient_mJ_per_K2_per_mol_of_atoms": 1.08, "density_g_per_cm3": 10.41, "volume_Å3_per_atom": 14.99, "magnetic_order": "antiferromagnetic", "kind_of_order_is_decided_in_this_method": false, "net_moment_μB_per_formula_unit": 0.0, "formation_energy_with_spin_orbit_eV_per_atom": -0.165, "band_gap_with_spin_orbit_eV": 0.0, "states_at_fermi_level_with_spin_orbit_per_eV_per_atom": 0.47, "dimensions_of_bonding": 3, "is_polar": false, "nearest_neighbours_Å": {"Ru–Mn": 2.69, "Ru–Sn": 2.69}, "neighbours": {"Ru": "4 Mn at 2.69 Å, 4 Sn at 2.69 Å and 6 Ru (4 at 3.09 and 2 at 3.15 Å)", "Mn": "8 Ru at 2.69 Å, 4 Sn at 3.09 Å and 2 Mn at 3.15 Å", "Sn": "8 Ru at 2.69 Å, 4 Mn at 3.09 Å and 2 Sn at 3.15 Å"}, "lowest_mixture_of_other_formulas": [{"formula": "MnRu", "space_group": "Pm-3m", "share_of_atoms": 0.5, "formation_energy_eV_per_atom": -0.122, "structure_is_by_analogy": true}, {"formula": "Ru2Sn3", "space_group": "P-4c2", "share_of_atoms": 0.417, "formation_energy_eV_per_atom": -0.151, "structure_is_from": "the Materials Project"}, {"formula": "Ru", "share_of_atoms": 0.083}], "energy_above_that_mixture_meV_per_atom": -44}, "notes_on_the_results": {"notes": ["The formation energy is relative to hcp Ru, antiferromagnetic δ-Mn (lower in r²SCAN than its usual form) and grey Sn.", "The crystal lies 52 meV per atom above another structure of this formula, one from the Materials Project in space group Fm-3m. That structure has a formation energy of −0.219 eV per atom and 14.9 Å³ per atom, and is listed with 4 atoms in its primitive cell. On its own mesh of k-points, that structure's gap is zero in r²SCAN.", "The magnetic order is undecided, since the lowest states are too close to rank with confidence."]}, "run_times": {"relaxation_and_ground_state": ["The learned potential PET-OMat, first guess at the structure, which DFT may not use (4 atoms): 7 s on 4 vCPUs (Intel Xeon).", "r²SCAN single point, 12 runs (spin-polarised): from 7 s (4 atoms, 144 k-points) to 32 s (16 atoms, 196 k-points, light settings) on 4 vCPUs (Intel Xeon), summing to 3.9 min.", "r²SCAN single point, 5 runs (spin-polarised): from 11 s (16 atoms, 256 k-points, light settings) to 99 s (16 atoms, 1,024 k-points) on 16 vCPUs, summing to 2.7 min.", "r²SCAN relaxation (4 atoms, 576 k-points, spin-polarised, 5 steps): 23 s on 4 vCPUs (Intel Xeon).", "r²SCAN relaxation, 4 runs (spin-polarised, 4 steps): from 13 s (4 atoms, 4,096 k-points) to 32 s (8 atoms, 2,048 k-points) on 16 vCPUs, summing to 82 s.", "r²SCAN single point with band energies (16 atoms, 1,024 k-points, bands at 190 k-points, spin-polarised): 4.8 min on 16 vCPUs (Intel Xeon).", "r²SCAN single point with density of states (16 atoms, 98 k-points, 784-point k-mesh for the density of states, spin-polarised): 41 s on 16 vCPUs (Intel Xeon).", "r²SCAN+SOC single point with density of states (16 atoms, 98 k-points, 784-point k-mesh for the density of states): 2.2 min on 16 vCPUs (Intel Xeon).", "Together these used 3.4 vCPU-hours."]}}